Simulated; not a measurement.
{"formula": "ZrPt3", "space_group": "Pm-3m", "property": "surface energy and work function", "of": {"face": "(1 1 1)", "termination": "ZrPt3, with ZrPt3 at 2.32 Å beneath it as cut"}, "method": {"name": "r²SCAN on a slab", "program": "dft", "known_error": "In our r²SCAN tests, work functions were 0.2 eV too low on average and up to 0.7 (37 faces of 16 crystals), and five elements' mean surface energies within 21% of measurement; compounds' are untested."}, "notes": ["The surface stress is rough: in our test on one face of a metal, it went from 0.8 to 1.9 N/m with the mesh and the thickness.", "The cut breaks 21.4 Pt–Pt (2.84 Å) and 21.4 Zr–Pt (2.84 Å) bonds per nm², for the two new faces together.", "The slab is bare and stoichiometric. A learned potential (PET-OMat) chose its cut and starting positions, from which r²SCAN relaxed it. A reconstruction may have been missed, and no other thickness was tried.", "The values leave out spin–orbit coupling.", "The remaining notes are on the crystal's structure and ground state.", "A real form can lie above another if it is made at high pressure or temperature. DFT can also misrank two forms, as r²SCAN puts rutile above anatase, and hcp Co above bcc."], "caution": "The crystal's structure or ground state is in some doubt; see the notes after the results.", "values": {"surface_energy_J_per_m2": 1.84, "work_function_eV": 5.04, "tensile_surface_stress_averaged_over_directions_N_per_m": 3.7, "outer_atoms_move_out_from_slab_middle_A": {"Zr": -0.07, "Pt": -0.01}}, "structure": {"cell": {"a": 4.022}, "sites": [["Zr", "1a", 0, 0, 0], ["Pt", "3c", 0, 0.5, 0.5]], "relaxed_in": "r²SCAN", "starting_structure": "a measured one from the Crystallography Open Database", "slab": {"atoms": 28, "thickness_A": 16.3, "surface_cell": {"a": 5.69, "b": 5.69, "gamma": 60.0}}}, "ground_state": {"method": "r²SCAN", "program": "dft", "energy_above_hull_meV_per_atom": 14, "magnetic_order": "none"}, "notes_on_the_results": {"notes": ["The remaining notes are on the crystal's structure and ground state.", "The crystal lies 14 meV per atom above another structure of this formula, one from the Materials Project in space group P6_3/mmc."]}, "run_times": {"this_property": ["The learned potential PET-OMat, first guess at the structure, which DFT may not use (4 atoms): 8 s on 4 vCPUs (Intel Xeon).", "The learned potential PET-OMat, screening and relaxations of candidate slabs, 3 runs (at most 112 atoms): from 23 s (1 face) to 59 s (8 faces) on 16 vCPUs (AMD EPYC), summing to 1.8 min.", "r²SCAN relaxation in a fixed cell (28 atoms, 49 k-points, cell with vacuum, 5 steps): 96 s on 4 vCPUs (Intel Xeon).", "r²SCAN single point, 2 runs: 32 s (4 atoms, 2,800 k-points) and 40 s (28 atoms, 100 k-points, cell with vacuum) on 4 vCPUs.", "r²SCAN relaxation in a fixed cell, 5 runs (cell with vacuum): from 18 s (16 atoms, 81 k-points, 5 steps) to 56 s (48 atoms, 35 k-points, 6 steps) on 16 vCPUs (AMD EPYC), summing to 3.1 min.", "r²SCAN single point, 5 runs: from 20 s (4 atoms, 3,332 k-points) to 83 s (16 atoms, 196 k-points, cell with vacuum) on 4 vCPUs, summing to 4.1 min.", "r²SCAN single point, 4 runs (cell with vacuum): from 45 s (24 atoms, 140 k-points) to 75 s (48 atoms, 70 k-points) on 16 vCPUs (AMD EPYC), summing to 4.0 min.", "Together these used 2.9 vCPU-hours.", "These runs were for 6 cuts of its faces together."]}}